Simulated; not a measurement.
{"property": "XPS core-level shifts at a defect", "host": "litharge-type SnO", "formula": "SnO", "space_group": "P4/nmm", "defect": "Y on a site of Sn next to a vacancy of Sn", "symbol": "Y_Sn–v_Sn(-1)", "charge": -1, "series": ["Core-level shifts of Y in litharge-type SnO", "Core-level shifts of the host's atoms around a guest on a site of Sn next to a vacancy of Sn in litharge-type SnO"], "method": "Every value is calculated by DFT, and not measured, in the plane-wave PAW program VASP 6.6.1. The cell has 120 sites, on a lattice from r²SCAN in our DFT code, with one mean-value k-point, a cutoff of 410 eV and the PAW files O, Sn_d and Y_sv. The start is the lowest state of this charge in an earlier search of many sites, shapes and spins, in r²SCAN and HSE06. Its relaxation is in the meta-GGA r²SCAN, as a closed shell. That state's bonds, charges and core levels are used to choose at most three atoms, within 5.5 Å of the defect. On that structure, r²SCAN, the screened hybrid HSE06 and the GGA PBEsol give each one's binding energy as the difference of two total energies (ΔSCF), without and with a whole core hole. Its electron leaves the cell, the valence electrons relax, and the atoms and the other core electrons are held. The hole has no spin, and there is no spin–orbit coupling. Such an energy holds a constant of the PAW file, so only its shift is given, from a reference in the same supercell. Our own code aligns each cell with the perfect one by its far atoms' core levels, and takes out the potential of a charged defect's images, as Kumagai and Oba's point charges (Phys. Rev. B 89, 195205) in the crystal's calculated static permittivity. Bader charges are from critic2, with the smooth valence density summed in the whole density's basins, so they can differ from all-electron ones. The warm-ups start from neutral atoms' density, which in a charged cell draws a harmless warning from VASP's mixer (BRMIX).", "definitions": "A positive shift is to a higher binding energy. It's that between two peaks of one sample, with one Fermi level, in the limit of few defects. A defect that moves the Fermi level also moves all the peaks together, which isn't counted. A charged defect's own potential is counted, with no screening by free carriers or by a nearby defect of the other sign. The initial-state part is from the Kohn–Sham core level in the ground state, and the screening part is the rest, which is negative where the electrons screen the hole better than at the reference. The final state is the one that an SCF with a closed shell reached, and there are no satellites, widths or intensities. Few atoms lie beside a dilute defect, so a shift doesn't show that its peak could be seen. A small v is a vacancy.", "lab_check": "This method missed its lab check, whose mark was a mean miss of 25%. On 36 shifts of a host's atom with one or two known bonds changed, r²SCAN's mean miss was 0.63 eV, or 56% of the measured shifts' mean size (59% in HSE06 and 52% in PBEsol). Of the 34 that were measured at 0.3 eV or more, it gave 33 the right sign and 1 almost no shift, but it gave the smaller shift of Si–H in silicon the wrong sign. All are lines of O, C, Si, Ge or As, so no metal's line was checked, and none was measured at a lone defect in a bulk crystal. They are of the same bond at a surface, at an interface or in a film, where its strain, screening and charge differ. Our shift was too large in 13 of the 14 where our defect was charged (mostly O–H), and too small in 15 of the 22 where it was neutral. On 6 shifts between two forms of a guest, mostly in heavily doped or implanted samples, r²SCAN's mean miss was 2.55 eV (89%), with every sign right. Most of that miss is from two shifts in SiO₂ between forms of opposite charge, which it made about 2.5 times too large.", "known_error": "In our tests in r²SCAN, a cell about twice as large moved 35 shifts at 16 charged defects by a mean 0.02 eV (1.5% of their mean size) and at most 0.08, and 12 shifts at 6 neutral ones by a mean 0.04 eV (6%) and at most 0.15, at a deep defect in silicon. A cutoff of 600 eV with harder PAW files for the light elements moved 20 shifts by a mean 0.01 eV (0.7%). Like atoms' core levels in the perfect cells differ by up to 0.04 eV, and mostly by under 0.01, so a shift of under 0.1 eV means little. Searching 61 defects again, with three times the random moves, found a lower state at 7 of their 183 stable charges (4%).", "lines": [{"line": "Y 3d", "atom": "Y2", "which": "the defect's own Y", "neighbours_in_r²SCAN": "5 O at 2.18 to 2.28 Å", "Bader_charge_in_r²SCAN_e": 2.17, "against": "the line of Y_Sn(+1) in the same crystal", "note": "With the hole in the reference the lowest empty level lies only 0.12 eV in r²SCAN and 0.10 eV in PBEsol above the highest filled one, at this k-point. So some charge may have fallen towards that hole, or another final state may lie close by, and this shift is less sure.", "shift_eV": {"r²SCAN": -0.74, "HSE06": -0.77, "PBEsol": -0.69}, "agreement_between_methods": "The three methods agree on the sign. They span 0.08 eV, or 11% of their mean size.", "parts_in_r²SCAN_eV": {"initial_state": -1.0, "screening": 0.26}, "alignment_and_images_included_in_r²SCAN_eV": -0.49, "reference_sites_in_r²SCAN": [{"neighbours": "4 O at 2.20 to 2.21 Å", "Bader_charge_e": 2.12}]}, {"line": "O 1s", "atom": "O1", "which": "part of the defect itself, on no site of O's own or sharing one", "neighbours_in_r²SCAN": "2 Sn at 2.12 to 2.25 Å, 1 Y at 2.18 Å and 1 O at 2.62 Å", "Bader_charge_in_r²SCAN_e": -1.35, "against": "the line of O in the perfect crystal", "shift_eV": {"r²SCAN": -0.81, "HSE06": -0.82, "PBEsol": -0.77}, "agreement_between_methods": "The three methods agree on the sign. They span 0.05 eV, or 6% of their mean size.", "parts_in_r²SCAN_eV": {"initial_state": -0.9, "screening": 0.09}, "alignment_and_images_included_in_r²SCAN_eV": -0.38, "reference_sites_in_r²SCAN": [{"neighbours": "4 Sn at 2.23 Å", "Bader_charge_e": -1.32}]}, {"line": "Sn 3d", "atom": "Sn4", "which": "the Sn whose bonds the defect changes most, or one of several such, which is on or near a site of its own, 2.2 Å from the nearest part of the defect", "neighbours_in_r²SCAN": "3 O at 2.11 to 2.18 Å", "Bader_charge_in_r²SCAN_e": 1.24, "against": "the line of Sn in the perfect crystal", "shift_eV": {"r²SCAN": -0.31, "HSE06": -0.26, "PBEsol": -0.27}, "agreement_between_methods": "The three methods agree on the sign. They span 0.05 eV, or 18% of their mean size.", "parts_in_r²SCAN_eV": {"initial_state": -0.16, "screening": -0.15}, "alignment_and_images_included_in_r²SCAN_eV": -0.37, "reference_sites_in_r²SCAN": [{"neighbours": "4 O at 2.23 Å", "Bader_charge_e": 1.32}]}], "structure_in_r²SCAN": {"shape": "One O lies between the sites, with 2 Sn at 2.12 to 2.25 Å, 1 Y at 2.18 Å and 1 O at 2.62 Å. One Y lies on a 4-fold site of Sn, with 5 O at 2.18 to 2.28 Å. A 4-fold site of Sn is empty, 2.35 Å from the O and 3.68 Å from the Y. A 4-fold site of O is empty, 1.98 Å from the O and 4.13 Å from the Y. The two empty sites are 2.22 Å apart. Those two atoms are 2.18 Å apart.", "largest_force_eV_per_Å": 0.04, "triplet_above_the_closed_shell_at_this_structure_and_k_point_eV": 0.99, "nearest_and_most_shifted_atoms": {"columns": "atom, x, y and z (Å from the defect's middle), Bader charge (e), and initial-state shift (eV; O 1s, Sn 3d and Y 3d) from its own site in the perfect crystal, or for one of the defect's own atoms from its reference", "rows": ["O1 -0.360 -0.553 -0.025 -1.35 -0.90", "Y2 -1.123 -0.456 -2.065 +2.17 -1.00", "Sn3 -0.753 -0.225 2.032 +1.35 -0.54", "Sn4 2.613 -0.418 2.809 +1.24 -0.16", "O5 0.758 -0.494 -3.266 -1.35 -0.29", "O6 -1.106 1.509 -3.145 -1.35 -0.27", "Sn7 0.639 -2.559 0.158 +1.30 -0.28", "O8 2.260 -2.101 1.477 -1.31 -0.17", "O9 -1.185 -2.432 -3.185 -1.35 -0.23", "O10 -3.088 -0.436 -3.227 -1.36 -0.27", "O11 -1.309 1.716 1.550 -1.29 -0.80", "O12 2.743 1.406 1.765 -1.29 -0.54", "O13 0.747 3.699 1.825 -1.29 -0.69", "O14 -1.086 -2.578 1.472 -1.31 -0.43", "O15 -2.872 -0.479 1.606 -1.32 -0.30", "Sn16 -2.989 -2.337 0.436 +1.30 -0.15", "Sn17 -1.162 3.451 2.702 +1.33 -0.42", "O18 -3.190 3.442 1.417 -1.31 -0.38"]}, "references": {"Y_Sn(+1)": "One Y lies on a 4-fold site of Sn, with 4 O at 2.20 to 2.21 Å."}, "primitive_cell_Å": ["3.8079 0.0000 0.0000", "0.0000 3.8079 0.0000", "0.0000 0.0000 4.9387"], "supercell_matrix": [[-1, -2, 2], [2, 1, 2], [-2, 3, 0]], "nearest_image_Å": 13}, "run_times": ["r²SCAN relaxation in VASP, with core levels and a triplet's single point, 2 runs (119 to 120 atoms): 680 to 1,119 s each on 16 vCPUs (AMD EPYC, Intel Xeon).", "r²SCAN relaxation of the perfect cell in VASP, with core levels (120 atoms): 358 s on 16 vCPUs (Intel Xeon).", "r²SCAN single point in VASP, and its Bader charges in critic2, 3 runs (119 to 120 atoms): 297 to 417 s each on 16 vCPUs (AMD EPYC, Intel Xeon).", "r²SCAN single points without a core hole and with each, in VASP, from a semilocal warm-up, 4 runs (119 to 120 atoms): 776 to 1,873 s each on 16 vCPUs (AMD EPYC, Intel Xeon).", "HSE06 single point without a core hole, in VASP, from a semilocal warm-up, 3 runs (119 to 120 atoms): 1,122 to 1,839 s each on 16 vCPUs (AMD EPYC, Intel Xeon).", "HSE06 single point with a core hole, in VASP, from a semilocal warm-up, 6 runs (119 to 120 atoms): 1,240 to 2,507 s each on 16 vCPUs (AMD EPYC, Intel Xeon).", "PBEsol single points without a core hole and with each, in VASP, from a semilocal warm-up, 4 runs (119 to 120 atoms): 269 to 1,229 s each on 16 vCPUs (Intel Xeon).", "PBEsol single point without a core hole, in VASP, from a semilocal warm-up (120 atoms): 191 s on 16 vCPUs (AMD EPYC)."]}